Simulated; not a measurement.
{"formula": "TlCaPS4", "space_group": "P2_1/m", "property": "Bader charges", "method": {"name": "r²SCAN+rVV10, with Bader's analysis of the density", "program": "our DFT code", "known_error": "In our tests on over 100 crystals, our DFT code's and VASP's mean charges of an element differed by 0.01 e in the median, and by about 0.3 e at most, in perchlorates, where our DFT code's match a calculation with all the electrons."}, "notes": ["A Bader charge is not an oxidation state: in a salt it's usually smaller, and in an alloy it also counts how the atoms share the space.", "Our own script averages the atoms' charges, and gives any maximum of the density on a bond between two like atoms of a non-metal or metalloid to those atoms.", "The values leave out spin–orbit coupling.", "The remaining notes are on the crystal's structure and ground state.", "The gap in r²SCAN+rVV10 is typically 20 to 30% too narrow, by our tests."], "structure": {"cell": {"a": 6.442, "b": 6.535, "c": 8.452, "beta": 107.7}, "sites": [["Tl", "2e", 0.2328, 0.25, 0.4302], ["Ca", "2e", 0.2625, 0.25, 0.9482], ["P", "2e", 0.7072, 0.25, 0.8136], ["S", "2e", 0.8875, 0.25, 0.0588], ["S", "2e", 0.8961, 0.25, 0.66], ["S", "4f", 0.4976, 0.5019, 0.2296]], "relaxed_in": "r²SCAN+rVV10", "starting_structure": "a calculated one from the Alexandria database"}, "values": {"mean_charges_e": {"Tl": 0.69, "Ca": 1.55, "P": 1.58, "S": -0.96}, "mean_basin_volumes_Å3": {"Tl": 29.9, "Ca": 13.6, "P": 9.8, "S": 29.0}}, "ground_state": {"method": "r²SCAN+rVV10", "program": "our DFT code", "energy_above_hull_meV_per_atom": 0, "magnetic_order": "none"}, "run_times": {"this_property": ["Our DFT code, r²SCAN+rVV10 single point with Bader charges (14 atoms, 120 k-points): 7 s on 16 vCPUs (AMD EPYC)."]}}